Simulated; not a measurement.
{"formula": "Ca2Ir3PdGe4", "space_group": "P-4m2", "property": "Bader charges", "method": {"name": "r²SCAN, with Bader's analysis of the density", "program": "our DFT code", "known_error": "In our tests on over 100 crystals, our DFT code's and VASP's mean charges of an element differed by 0.01 e in the median, and by about 0.3 e at most, in perchlorates, where our DFT code's match a calculation with all the electrons."}, "notes": ["Sites are numbered by element in the order of the structure's list, and are given only where an element's atoms differ by 0.05 e or more.", "A Bader charge is not an oxidation state: in a salt it's usually smaller, and in an alloy it also counts how the atoms share the space.", "Our own script averages the atoms' charges, and gives any maximum of the density on a bond between two like atoms of a non-metal or metalloid to those atoms.", "Electrons between the atoms, as in an electride, count as an atom's unless the density has a maximum there.", "The values leave out spin–orbit coupling."], "structure": {"cell": {"a": 4.223, "c": 10.175}, "sites": [["Ca", "2g", 0, 0.5, 0.2548], ["Ir", "1a", 0, 0, 0], ["Ir", "2g", 0, 0.5, 0.6282], ["Pd", "1b", 0.5, 0.5, 0], ["Ge", "1c", 0.5, 0.5, 0.5], ["Ge", "1d", 0, 0, 0.5], ["Ge", "2g", 0, 0.5, 0.8675]], "relaxed_in": "r²SCAN", "starting_structure": "a calculated one from the Alexandria database"}, "values": {"mean_charges_e": {"Ca": 1.45, "Ir": -1.19, "Pd": -0.47, "Ge": 0.29}, "charges_of_unlike_sites_e": {"Ir1": -0.92, "Ir2": -1.33, "Ge1": 0.38, "Ge2": 0.38, "Ge3": 0.2}, "mean_basin_volumes_Å3": {"Ca": 13.2, "Ir": 24.2, "Pd": 19.2, "Ge": 15.8}}, "ground_state": {"method": "r²SCAN", "program": "our DFT code", "energy_above_hull_meV_per_atom": 51, "magnetic_order": "none"}, "run_times": {"this_property": ["Our DFT code, r²SCAN single point with Bader charges (10 atoms, 486 k-points): 43 s on 4 vCPUs (AMD EPYC)."]}}